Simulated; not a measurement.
{"formula": "Sr2Ir2InSn3", "space_group": "Cm", "property": "Mössbauer parameters", "of": {"nucleus": "119Sn"}, "method": {"name": "r²SCAN", "program": "dft", "known_error": "In our tests its isomer shifts missed 27 measured ones by 0.12 mm/s on average, and its splittings were typically a quarter off, and too large for tin(II)."}, "notes": ["The parameters are for atoms at rest. Velocities are for the γ ray of 23.87 keV. The splitting has the sign of eQVzz, for the excited level's tabulated quadrupole moment Q of −132 mb (Stone, IAEA, INDC(NDS)-0833, 2021). A site's number counts its element's sites in the structure's order.", "The isomer shift is against CaSnO₃ or SnO₂, from the density at the nucleus by a straight line that is fitted to the measured shifts of 27 sites. How well it ranks similar crystals hasn't been tested.", "Spin–orbit coupling is left out, which can move the gradients at and beside Ir, In and Sn. In our tests it moved some heavy elements' by next to nothing, and Bi's in Bi₂Se₃ by over half."], "values": {"sites": {"Sn1": {"isomer_shift_mm_per_s": 1.81, "quadrupole_splitting_mm_per_s": -1.22, "Vzz_1e21_V_per_m2": 14.6, "asymmetry": 0.12, "Vzz_axis": "along a"}, "Sn2": {"isomer_shift_mm_per_s": 1.83, "quadrupole_splitting_mm_per_s": -1.17, "Vzz_1e21_V_per_m2": 13.7, "asymmetry": 0.39, "Vzz_axis": "along a"}, "Sn3": {"isomer_shift_mm_per_s": 1.8, "quadrupole_splitting_mm_per_s": -1.03, "Vzz_1e21_V_per_m2": 12.2, "asymmetry": 0.32, "Vzz_axis": "along a"}}, "mean_isomer_shift_mm_per_s": 1.81}, "structure": {"cell": {"a": 11.527, "b": 4.398, "c": 7.669, "beta": 90.37}, "sites": [["Sr", "2a", 0, 0, 0], ["Sr", "2a", 0.1208, 0, 0.5019], ["Ir", "2a", 0.2754, 0, 0.9976], ["Ir", "2a", 0.8438, 0, 0.509], ["In", "2a", 0.4073, 0, 0.3021], ["Sn", "2a", 0.4042, 0, 0.698], ["Sn", "2a", 0.7142, 0, 0.8052], ["Sn", "2a", 0.7203, 0, 0.2029]], "relaxed_in": "r²SCAN", "starting_structure": "a calculated one from the Open Quantum Materials Database"}, "ground_state": {"method": "r²SCAN", "program": "dft", "energy_above_hull_meV_per_atom": 0, "magnetic_order": "none"}, "notes_on_the_results": {"notes": ["By Löwdin's projections, Sn1's valence shell holds 1.32 s and 2.67 p electrons, of which the p orbital along the axis of Vzz holds 0.82 electrons, and the two across it 0.93 each on average; Sn2's valence shell holds 1.34 s and 2.68 p electrons, of which the p orbital along the axis of Vzz holds 0.83 electrons, and the two across it 0.93 each on average; Sn3's valence shell holds 1.31 s and 2.70 p electrons, of which the p orbital along the axis of Vzz holds 0.84 electrons, and the two across it 0.93 each on average. These counts move charge from anions to cations, so they compare only between sites with like neighbours, and to about 0.03 electron. In our tests an imbalance of under 0.2 electron followed the gradient poorly. In a few test crystals an s electron was worth about +3.6 mm/s of shift, and a p electron −0.4."]}, "run_times": {"this_property": ["r²SCAN single point with electric field gradients, 2 runs (8 atoms): 25 s (960 k-points) and 44 s (2,058 k-points) on 16 vCPUs (AMD EPYC).", "r²SCAN single point (8 atoms, 540 k-points): 18 s on 16 vCPUs (AMD EPYC).", "Together these used 23 vCPU-minutes."]}}